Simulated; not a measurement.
{"series": "Mo adatoms on Al(111), under strain", "what_changes": "the biaxial strain", "about": "These values are gathered from the members' own records, and the series may have further members that aren't given here. A pair of members is compared in the methods that have both. The methods disagree on it if two put it in opposite orders, each by more than any stated margin, and it's otherwise too close to tell if one is within that margin. Signs are counted likewise. A percentage is null where the mean size is within the margin. Agreement between methods doesn't show that they're right.", "quantities": [{"quantity": "barrier for hopping, in the easiest direction, in eV", "methods_and_checks": [{"for": ["3% of biaxial compression", "1.5% of biaxial compression", "1.5% of biaxial tension", "3% of biaxial tension"], "about": "Plane-wave PAW in the DFT code. Sites and paths were searched on a learned potential that was corrected to each member's first method, and were converged in every semilocal one, while any hybrid's values are single points. A barrier for hopping is the highest saddle on the lowest route that was found from the adatom's lowest site to a copy of it, less that site's energy. On flat faces, mostly of metals, r²SCAN+rVV10's barriers have a median error of 26% against 87 measurements, which misses our mark of 20%. No strained, capped, alloyed or partly covered metal was among them."}, {"for": ["no strain"], "about": "Plane-wave PAW in the DFT code. Sites and paths were searched on a learned potential that was corrected to each member's first method, and were converged in every semilocal one, while any hybrid's values are single points. A barrier for hopping is the highest saddle on the lowest route that was found from the adatom's lowest site to a copy of it, less that site's energy. On flat faces, mostly of metals, r²SCAN+rVV10's barriers have a median error of 26% against 87 measurements, which misses our mark of 20%."}], "members": [{"member": "3% of biaxial compression", "note": "Its own record lists a doubt, and the adatom is only metastable on the surface. A rearranged structure has an adsorption energy of -5.59 eV in r²SCAN+rVV10.", "r²SCAN+rVV10": 0.259, "PBEsol": 0.441, "RPBE": 0.315}, {"member": "1.5% of biaxial compression", "note": "Its own record lists a doubt.", "r²SCAN+rVV10": 0.096, "PBEsol": 0.089, "RPBE": 0.158}, {"member": "no strain", "note": "Its own record lists a doubt.", "r²SCAN+rVV10": 0.107, "PBEsol": 0.196, "RPBE": 0.224}, {"member": "1.5% of biaxial tension", "note": "Its own record lists a doubt.", "r²SCAN+rVV10": 0.113, "PBEsol": 0.486, "RPBE": 0.429}, {"member": "3% of biaxial tension", "note": "Its own record lists a doubt.", "r²SCAN+rVV10": 0.289, "PBEsol": 0.687, "RPBE": 0.689}], "agreement": {"margin": 0.02, "all methods": {"on_each_member's_sign": {"agree": 5, "disagree": 0}, "on_each_pair's_order": {"agree": 6, "disagree": 1, "too_close_to_tell": 3}}, "PBEsol against r²SCAN+rVV10": {"on_each_member's_sign": {"agree": 5, "disagree": 0}, "on_each_pair's_order": {"agree": 6, "disagree": 1, "too_close_to_tell": 3}, "mean_difference": 0.207, "mean_absolute_difference_as_percent_of_the_mean_size": 121.4, "mean_absolute_difference_in_changes_between_members_as_percent_of_their_mean_size": 203.3}, "RPBE against r²SCAN+rVV10": {"on_each_member's_sign": {"agree": 5, "disagree": 0}, "on_each_pair's_order": {"agree": 6, "disagree": 1, "too_close_to_tell": 3}, "mean_difference": 0.19, "mean_absolute_difference_as_percent_of_the_mean_size": 110.1, "mean_absolute_difference_in_changes_between_members_as_percent_of_their_mean_size": 175.1}}}, {"quantity": "barrier for exchange with a surface atom, in eV", "methods_and_checks": [{"for": ["3% of biaxial compression", "1.5% of biaxial compression", "1.5% of biaxial tension", "3% of biaxial tension"], "about": "Plane-wave PAW in the DFT code. Sites and paths were searched on a learned potential that was corrected to each member's first method, and were converged in every semilocal one, while any hybrid's values are single points. In an exchange the adatom takes a surface atom's place, and that atom becomes the adatom. On flat faces, mostly of metals, r²SCAN+rVV10's barriers have a median error of 26% against 87 measurements, which misses our mark of 20%. No strained, capped, alloyed or partly covered metal was among them."}, {"for": ["no strain"], "about": "Plane-wave PAW in the DFT code. Sites and paths were searched on a learned potential that was corrected to each member's first method, and were converged in every semilocal one, while any hybrid's values are single points. In an exchange the adatom takes a surface atom's place, and that atom becomes the adatom. On flat faces, mostly of metals, r²SCAN+rVV10's barriers have a median error of 26% against 87 measurements, which misses our mark of 20%."}], "members": [{"member": "3% of biaxial compression", "note": "Its own record lists a doubt, and the adatom is only metastable on the surface. A rearranged structure has an adsorption energy of -5.59 eV in r²SCAN+rVV10.", "r²SCAN+rVV10": 0.793, "PBEsol": 0.909, "RPBE": 0.748}, {"member": "1.5% of biaxial compression", "note": "Its own record lists a doubt.", "r²SCAN+rVV10": 0.706, "PBEsol": 0.572, "RPBE": 0.512}, {"member": "no strain", "note": "Its own record lists a doubt.", "r²SCAN+rVV10": 0.634, "PBEsol": 0.15, "RPBE": 0.136}, {"member": "1.5% of biaxial tension", "note": "Its own record lists a doubt.", "r²SCAN+rVV10": 0.235, "PBEsol": 0.126, "RPBE": 0.106}, {"member": "3% of biaxial tension", "note": "Its own record lists a doubt.", "r²SCAN+rVV10": 0.165, "PBEsol": 0.124, "RPBE": 0.106}], "agreement": {"margin": 0.02, "all methods": {"on_each_member's_sign": {"agree": 5, "disagree": 0}, "on_each_pair's_order": {"agree": 9, "disagree": 0, "too_close_to_tell": 1}}, "PBEsol against r²SCAN+rVV10": {"on_each_member's_sign": {"agree": 5, "disagree": 0}, "on_each_pair's_order": {"agree": 9, "disagree": 0, "too_close_to_tell": 1}, "mean_difference": -0.13, "mean_absolute_difference_as_percent_of_the_mean_size": 34.9, "mean_absolute_difference_in_changes_between_members_as_percent_of_their_mean_size": 74.9}, "RPBE against r²SCAN+rVV10": {"on_each_member's_sign": {"agree": 5, "disagree": 0}, "on_each_pair's_order": {"agree": 9, "disagree": 0, "too_close_to_tell": 1}, "mean_difference": -0.185, "mean_absolute_difference_as_percent_of_the_mean_size": 36.5, "mean_absolute_difference_in_changes_between_members_as_percent_of_their_mean_size": 60.3}}}, {"quantity": "adsorption energy, in eV", "methods_and_checks": ["Plane-wave PAW in the DFT code. Sites and paths were searched on a learned potential that was corrected to each member's first method, and were converged in every semilocal one, while any hybrid's values are single points. An adsorption energy is from the clean slab and the free atom, and is negative where the atom binds. Against 26 measured adsorption energies of metal atoms, nearly all on metals, r²SCAN+rVV10's median error is 26% (0.53 eV; always guessing the measured median gives 15%), and it binds too strongly in 21. That misses our mark of 10%."], "members": [{"member": "3% of biaxial compression", "note": "Its own record lists a doubt, and the adatom is only metastable on the surface. A rearranged structure has an adsorption energy of -5.59 eV in r²SCAN+rVV10.", "r²SCAN+rVV10": -2.652, "PBEsol": -3.954, "RPBE": -2.84}, {"member": "1.5% of biaxial compression", "note": "Its own record lists a doubt.", "r²SCAN+rVV10": -2.556, "PBEsol": -3.615, "RPBE": -2.632}, {"member": "no strain", "note": "Its own record lists a doubt.", "r²SCAN+rVV10": -2.589, "PBEsol": -3.653, "RPBE": -2.657}, {"member": "1.5% of biaxial tension", "note": "Its own record lists a doubt.", "r²SCAN+rVV10": -2.634, "PBEsol": -3.917, "RPBE": -2.909}, {"member": "3% of biaxial tension", "note": "Its own record lists a doubt.", "r²SCAN+rVV10": -2.879, "PBEsol": -4.229, "RPBE": -3.197}], "agreement": {"margin": 0.02, "all methods": {"on_each_member's_sign": {"agree": 5, "disagree": 0}, "on_each_pair's_order": {"agree": 9, "disagree": 1}}, "PBEsol against r²SCAN+rVV10": {"on_each_member's_sign": {"agree": 5, "disagree": 0}, "on_each_pair's_order": {"agree": 9, "disagree": 0, "too_close_to_tell": 1}, "mean_difference": -1.21, "mean_absolute_difference_as_percent_of_the_mean_size": 45.5, "mean_absolute_difference_in_changes_between_members_as_percent_of_their_mean_size": 115.7}, "RPBE against r²SCAN+rVV10": {"on_each_member's_sign": {"agree": 5, "disagree": 0}, "on_each_pair's_order": {"agree": 9, "disagree": 0, "too_close_to_tell": 1}, "mean_difference": -0.185, "mean_absolute_difference_as_percent_of_the_mean_size": 6.9, "mean_absolute_difference_in_changes_between_members_as_percent_of_their_mean_size": 98.6}}}]}